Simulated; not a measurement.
{"formula": "Cs4OF2", "space_group": "Pbam", "property": "refractive index and optical absorption", "method": {"name": "r²SCAN+rVV10 by independent particles, moved to HSE06's gap, without excitons, local fields, phonons or spin–orbit coupling", "program": "dft", "known_error": "In our tests on 54 crystals with direct gaps over 1.2 eV, it missed the refractive index measured below the gap by 3% on average, while Abbe numbers were about a quarter too high, and absorption near the edge was often only half the measured."}, "notes": ["The onsets share the error of HSE06's gap. In our tests on 150 semiconductors to which it gave 1 to 4 eV, HSE06 missed the measured gap by 0.3 eV on average, and was up to about 1 eV too narrow in ionic ones.", "The remaining notes are on the crystal's structure and ground state.", "The gap in r²SCAN+rVV10 is typically 20 to 30% too narrow, by our tests."], "caution": "The crystal's structure or ground state is in some doubt; see the notes after the results.", "structure": {"cell": {"a": 7.493, "b": 12.502, "c": 4.236}, "sites": [["Cs", "4g", 0.1221, 0.2097, 0], ["Cs", "4h", 0.2496, 0.9619, 0.5], ["O", "2a", 0, 0, 0], ["F", "4h", 0.0966, 0.6858, 0.5]], "relaxed_in": "r²SCAN+rVV10", "starting_structure": "a guess, made by putting other elements into another crystal's structure, and relaxing or resizing it with learned potentials"}, "values": {"refractive_index_at_long_wavelengths": 1.73, "electronic_permittivity": 2.99, "refractive_index_at_589_nm": 1.77, "refractive_index_at_589_nm_by_polarisation": {"along a": 1.76, "along b": 1.78, "along c": 1.78}, "birefringence_at_long_wavelengths": 0.015, "birefringence_at_589_nm": 0.016, "abbe_number": 20, "onset_of_direct_absorption_at_1_per_μm_eV": 3.56, "onset_above_band_gap_eV": 0.31, "onset_of_direct_absorption_at_10_per_μm_eV": 4.08, "direct_absorption_at_589_nm_per_μm": 0, "efficiency_of_an_ideal_solar_cell_0.5_μm_thick_by_direct_absorption_percent": 1.1}, "ground_state": {"method": "r²SCAN+rVV10", "program": "dft", "energy_above_hull_meV_per_atom": 4, "magnetic_order": "none"}, "notes_on_the_results": {"notes": ["Every transition is moved up by 0.93 eV, which makes the least direct gap 3.36 eV, as in HSE06. The band gap in HSE06 is 3.25 eV, and without phonons nothing is absorbed between the two.", "The transition across r²SCAN+rVV10's least direct gap, at Γ, is weak: its Kane energy 2|p|²/m is 0.13 eV, as a mean over polarisations (0.39 along a, 0.00 along b and 0.00 along c). No transition at that point up to 3.0 eV higher has a mean Kane energy of 1 eV.", "Some polarisation reaches 1 per μm at 3.44 eV, and at 3.78 eV all of them do, a spread of 0.34 eV. By axis, it is first reached at 3.78 eV along a, 3.44 eV along b and 3.63 eV along c.", "Up to 10 eV, the mean ε₂, smoothed by 0.1 eV, has peaks of 2.5 at 4.3 eV, 2.1 at 5.2 eV, 1.3 at 5.8 eV and 1.7 at 9.6 eV.", "The remaining notes are on the crystal's structure and ground state.", "Learned potentials relaxed some other structures of this formula and put them higher, and DFT didn't calculate them, so one may still be lower."]}, "run_times": {"this_property": ["HSE06 single point with band energies (14 atoms, 30 k-points, bands at 7 k-points): 11 s on 16 vCPUs (AMD EPYC).", "r²SCAN+rVV10 single point with independent-particle optics (14 atoms, 48 k-points, 24-point k-mesh for the optics, 127 bands, k·p interpolation between the k-points): 52 s on 4 vCPUs (Intel Xeon).", "r²SCAN+rVV10 single point with independent-particle optics (14 atoms, 48 k-points, 1 k-point for the optics, 26 empty bands): 31 s on 4 vCPUs (Intel Xeon).", "Together these used 8.5 vCPU-minutes."]}}